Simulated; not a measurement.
{"formula": "MgMn3Rh4", "space_group": "Pmmm", "property": "barrier to an atom's migration", "of": {"atom": "Rh", "mechanism": "vacancy", "path": "the easiest"}, "method": {"name": "r²SCAN in a supercell, on paths from nudged elastic bands in the learned potential PET-OMat", "program": "The DFT code, with UPET 0.3.1 and ASE 3.30 for the paths", "known_error": ""}, "notes": ["The barrier is the least energy, above the lowest form of one isolated vacancy, at which the hops that were found join into an endless path. The energy to make the vacancy, its binding to other defects, and zero-point motion are left out.", "The supercell has 128 atoms and repeats every 10.5 Å, with the crystal's lattice held. The vacancy is neutral, since the crystal is a metal.", "The potential's own figures and the size corrections come from structures that the learned potential PET-OMat relaxed and DFT didn't. The potential was trained on PBE.", "Only hops between Rh's own sites were tried, though in an alloy a path through another element's may be lower.", "Each energy has its own size correction, for the strain between the defect and its periodic copies, which the potential finds in a cell of 256 atoms.", "For such a defect a potential can be much farther from DFT than for a simple ion in a salt. PET-OMat takes no spins as input, and learned mostly from parallel ones.", "An element's sites are numbered in the order in which the structure lists them.", "The search follows a limited number of forms and hops, and can miss a lower path.", "Fixed settings of the search for hops, unless a run says otherwise: BFGS relaxes the defect's forms to 0.015 eV/Å or for 150 steps, whichever comes first. Each hop is first relaxed halfway along, in up to 5 of the roomiest ways past the atoms in between. Only hops that may bear on a barrier, and a few more, get a band, by one of those ways. Another way gets one only if its middle lies below that band's top, so a lower way can be missed. A band starts with 5 to 9 images between its ends, and has springs of 1 eV/Å² and the improved tangent. FIRE moves it to 0.3 eV/Å or for 25 steps, and then, with its top image climbing and looser limits for the others, to 0.04 eV/Å or for 80 steps. A band that passes a resting place is split there. A top image that hasn't settled is then moved on its own, by BFGS. A hop is given up if its ends relax to other places, if over 0.12 eV/Å is left on its top image, or if an atom jumps over 2.2 Å between images. In a larger cell BFGS relaxes each form and saddle to 0.01 eV/Å or for 110 steps, with a saddle kept from moving along its unstable mode, or along its band if none is found. It counts as lost there if its fastest atom's distance to one of its 4 nearest neighbours changes by over 0.3 Å. Any band still running 120 minutes into the search is stopped, and so is any relaxation at 180 minutes.", "Fixed settings of the denser bands in PET-OMat: up to 12 hops that still have no saddle, and may decide the easiest path or the barrier that was asked for, get such bands from two starts, and keep the lower. Those have 7 to 35 images between their ends, whatever number the run has set, and springs of 5 eV/Å². FIRE moves them whole for up to 250 steps, and only then do their top images climb, by BFGS. They are given up 220 minutes into the search, and in this potential the search's other two limits on time are 180 minutes longer than usual.", "Fixed settings of DFT's correction of a hop: it takes up to 10 quasi-Newton steps, which start from the potential's force constants and move no atom over 0.2 Å. They end once the next is predicted to change the energy by under 0.02 eV, or 0.06 after the last that is allowed, and that change is added. A saddle whose first forces reach 0.15 eV/Å (rms) is also tested by a step off it, if any step is left.", "The remaining notes are on the crystal's structure and ground state.", "r²SCAN can give a metal moments that are too large, or that the real one lacks, and can choose the wrong order.", "r²SCAN's large moments on Mn made several metals' volumes over 5% too large in our tests."], "structure": {"cell": {"a": 3.053, "b": 4.276, "c": 8.618}, "sites": [["Mg", "1a", 0, 0, 0], ["Mn", "1c", 0, 0, 0.5], ["Mn", "2r", 0, 0.5, 0.2507], ["Rh", "1f", 0.5, 0.5, 0], ["Rh", "1h", 0.5, 0.5, 0.5], ["Rh", "2s", 0.5, 0, 0.2537]], "relaxed_in": "r²SCAN", "starting_structure": "a calculated one from the Alexandria database"}, "values": {"barrier_eV": 2.43, "path_crosses_the_crystal": "along a", "hops_calculated_in_DFT": [{"between": "Rh1 and Rh1", "length_Å": 3.05, "direction": "along a", "saddle_above_the_lowest_form_eV": 2.43}, {"between": "Rh3 and Rh2", "length_Å": 3.01, "direction": "along ⟨021⟩", "saddle_above_the_lowest_form_eV": 2.51}, {"between": "Rh3 and Rh3", "length_Å": 3.05, "direction": "along a", "saddle_above_the_lowest_form_eV": 2.65}, {"between": "Rh1 and Rh3", "length_Å": 3.06, "direction": "along ⟨021⟩", "saddle_above_the_lowest_form_eV": 2.69}, {"between": "Rh2 and Rh2", "length_Å": 3.05, "direction": "along a", "saddle_above_the_lowest_form_eV": 2.73}], "neighbours_of_the_moving_atom": {"at_the_limiting_saddle": "2 Mn at 2.40 Å and 2 Mg at 2.44 Å", "nearest_other_atom_there": "Rh at 3.42 Å", "nearest_Mn_there_had_they_not_moved": "2.16 Å", "nearest_Mn_when_it_is_on_its_lattice_site": "4 at 2.65 Å"}, "size_correction_in_the_barrier_eV": 0.17, "by_the_learned_potential_alone": {"barrier_eV": 2.55, "energies_along_the_limiting_hop_without_size_correction_eV": [0.0, 0.55, 1.79, 2.38, 1.79, 0.55, 0.0], "limiting_hop_bows_by_Å": 0.0}}, "ground_state": {"method": "r²SCAN", "program": "dft", "energy_above_hull_meV_per_atom": 0, "magnetic_order": "antiferromagnetic"}, "notes_on_the_results": {"notes": ["As the potential relaxes it, without DFT, the vacancy is lowest at Rh1. It is 0.31 eV higher at Rh3 and 0.47 eV higher at Rh2.", "The supercell's net moment is 0.0 μB with the vacancy at rest, and 0.0 at the saddle, where the moving Rh has 0.0. Each was started from one pattern of spins, and other states of the spins or orbitals, which weren't searched, could shift the barrier. Hops that differ only in the spins of their two sites count as one, so another of them may be lower.", "On the potential's vacancy and saddle, r²SCAN found forces of 0.06 eV/Å (rms). Relaxing them in r²SCAN moved atoms by up to 0.05 Å. That took 1 step for the vacancy and 1 step for the saddle.", "Of 13 candidate hops, the potential has a finished band for 7. The search dropped 6 of the 13 beforehand, for lying over about 5 eV halfway or for sliding to another resting place. With no correction for the cell's size, it has the limiting hop's top at 2.38 eV. The lowest hops that this calculation left to the potential are one from Rh1 to Rh3, of 4.32 Å, with its top at 2.99 eV; one from Rh3 to Rh3, of 4.37 Å along c, at 3.51 eV.", "Joining hops into one network in all three directions takes 2.69 eV, by a calculation that rests partly on structures which only the potential relaxed.", "In the supercell the potential has 2.38 eV for the saddle that limits its own easiest path, and on the same structures, with no atom moved, a second potential, MACE-MPA-0, has 2.80 eV."]}, "run_times": {"this_property": ["The learned potential PET-OMat, relaxations and nudged elastic bands for a vacancy's hops, then single points of the smaller cell in MACE-MPA-0 (127 atoms, at least 7 paths, minima and saddles relaxed again with 255 atoms): 18 min on 16 vCPUs (Intel Xeon).", "The learned potential PET-OMat, finite-difference Hessian to precondition DFT's steps, 6 runs (127 atoms): 85 s to 2.3 min each on 4 vCPUs, summing to 12 min.", "r²SCAN single point, 12 runs (127 atoms, 32 k-points, spin-polarised): 3.6 to 13 min each on 16 vCPUs, summing to 1.8 h.", "Together these used 34 vCPU-hours."]}}